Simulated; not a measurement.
{"formula": "AgSbO3", "space_group": "Fd-3m", "property": "relaxed structure and ground state", "method": {"name": "vdW-DF3-opt2", "program": "VASP 6.6.1", "in_general": "The crystal is relaxed with density functional theory in VASP, a plane-wave PAW code, using vdW-DF3-opt2, a nonlocal van der Waals functional, with spin. DFT starts from a learned potential's guess (PET-MAD or PET-OMat) where that lies near the starting structure, and from the starting structure too where the guess goes far. A few collinear magnetic orders are tried wherever a moment survives, and the relaxation keeps the starting symmetry unless such an order lowers it. All this is at 0 K, for perfectly ordered crystals, without zero-point energy, spin–orbit coupling or a Hubbard U. VASP gives the energies, forces and stresses, and our own optimiser moves the atoms and the cell, with the stress corrected for the finite cutoff."}, "structure": {"origin_choice": 2, "cell": {"a": 10.349}, "sites": [["Ag", "16c", 0, 0, 0], ["Sb", "16d", 0.5, 0.5, 0.5], ["O", "48f", 0.4236, 0.125, 0.125]], "relaxed_in": "vdW-DF3-opt2", "starting_structure": "a measured one from the Crystallography Open Database", "before_relaxation": {"space_group": "Fd-3m", "origin_choice": 2, "cell": {"a": 10.244}, "sites": [["Ag", "16c", 0, 0, 0], ["Sb", "16d", 0.5, 0.5, 0.5], ["O", "48f", 0.426, 0.125, 0.125]]}}, "values": {"volume_Å3_per_atom": 13.85, "density_g_per_cm3": 6.66, "formation_energy_eV_per_atom": -1.07, "band_gap_eV": 0.16, "least_direct_gap_eV": 0.16, "magnetic_order": "none"}, "measured": ["Measured at 298 K: a = 10.244 Å (Laurita et al., Inorganic Chemistry, 2013; COD 4336321). The relaxed volume is 3.1% larger. In the measured cell, the relaxed fractional coordinates put every atom within 0.03 Å of its measured place."], "notes_on_the_results": {"notes": ["Relaxed AgSbO₃: space group Fd-3m, 20 atoms in the primitive cell, 13.85 Å³ per atom, 6.66 g/cm³", "Neighbours: Ag has 6 O at 2.56 Å. Sb has 6 O at 1.99 Å [SbO₆ octahedron, angles 85 to 95°]. O has 2 Sb at 1.99 Å (133° apart) and 2 Ag at 2.56 Å. The shortest Ag–Ag distance is 3.66 Å, Ag–Sb 3.66 Å and Sb–Sb 3.66 Å.", "Formation energy: −1.070 eV per atom, from fcc Ag (space group Fm-3m), rhombohedral Sb (space group R-3m) and O₂ molecules.", "Magnetism: no moments. No lower state came from starting with parallel or opposed spins.", "Band gap (vdW-DF3-opt2): 0.16 eV, direct, at Γ."]}, "run_times": {"this_calculation": ["VASP, vdW-DF3-opt2 single point, 4 runs (20 atoms): from 48 s (3×3×3 k-mesh, light settings) to 82 s (16 k-points, spin-polarised, light settings) on 32 vCPUs, summing to 4.7 min.", "The learned potential PET-OMat, finite-difference Hessian to precondition DFT's relaxation, 2 runs (20 atoms): 8 to 9 s each on 4 vCPUs (AMD EPYC).", "VASP, vdW-DF3-opt2 relaxation, 2 runs (20 atoms, 4×4×4 k-mesh, 3 steps): 2.8 to 3.2 min each on 32 vCPUs.", "VASP, vdW-DF3-opt2 single point with band energies (20 atoms, 4×4×4 k-mesh, bands at 44 k-points): 6.2 min on 32 vCPUs (AMD EPYC).", "Together these used 9.0 vCPU-hours."]}}